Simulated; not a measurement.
{"material": "amorphous Si₂Y₂O₇ on monolayer WSe₂", "family": "amorphous insulators on monolayer channels", "design": {"channel": "WSe2", "host": "Y", "guest": "Si", "share": 0.5, "nitrogen": 0}, "what": "one periodic stack of amorphous Si₂Y₂O₇ and monolayer WSe₂, with two interfaces", "formula": "W12Y24H8O88Se24Si24", "method": "A stack is periodic, with one perfect trigonal prismatic sheet of 12 formula units between the two faces of a film of the insulator. The film was melted and quenched alone by the learned potential PET-MAD, with every mass set to 25 u, and four hydrogens on each face, which extra anions balance (two H₂O in an oxide). Restraints kept it within 21 Å, the anions apart, and each hydrogen on an anion near its face. That potential, with D3's dispersion, laid the sheet on the film and set the stack's height. Then r²SCAN+rVV10 relaxed its atoms for up to about eight steps at Γ, and r²SCAN at one other k-point lined up the sheet and the film's middle by the potentials at their atoms. The insulator's edges are medians over 6 cells of the glass alone, which PET-MAD quenched and r²SCAN relaxed. They are from PBE0 with 1/ε∞ of exact exchange, in one snapshot of PET-MAD's zero-point and 300 K vibrations. The sheet is cut from the 2H crystal, as r²SCAN+rVV10 relaxes that. Its edges are the free sheet's in HSE06, each moved as spin–orbit coupling moves r²SCAN's. The code is our DFT code, but for the crystal, the spin–orbit shifts and the glass's ε∞, which are VASP's.", "check_against_measurements": {"summary": "This method failed its check, against 20 barriers for holes by photoemission on MoS₂ and WS₂ of one or more layers. A change of insulator was 1.31 eV off (root mean square), where 0.5 was allowed and predicting no change gives 1.28. The values were 1.0 eV off, and the worst, one each of TiO₂ and ZnO, 2.5 eV. Three changes of channel on silica were 0.95 eV off, against 0.57. Six conduction edges by internal photoemission were from 0.4 eV too low to 1.4 eV too high. These figures are from before hydrogen was tethered to the anions in the melt. The channel's gap, which the barrier for electrons subtracts, is unchecked, as are the density, the permittivity and the bonds.", "properties": {}}, "caveats": ["The barriers rest on the dipoles of the film's faces, which the potential and the assumed amount of hydrogen set, and the standard errors leave that out. The potential feels no long-range field, and nothing keeps a film unpolarised. So a stack's barriers are for the film's middle, between faces whose own can differ by 2 eV. An insulator that is grown on a sheet may meet it quite differently, and its screening of the sheet's gap isn't included.", "A stack has a gap if r²SCAN gives it over 0.3 eV at its one k-point. The others are averaged in, and the mean is unsound if they are the majority.", "By our own rule, a cell is partly crystallised if its cations' strongest Bragg peak is over half a perfect crystal's. Glassy ones have 0.15 to 0.4 of it, and some lie between.", "The hybrid's gaps of these glasses can miss those of real films by about 2 eV either way. Silica's is 9.9 eV against a measured 8.9 (Afanas'ev and Stesmans, 2000).", "The quick quench leaves defects in some films, such as molecules of water, or silicon with under four anions."], "against_photoemission": "This very pair wasn't compared. In the check's SiO₂ on multilayer WSe₂, the insulator's conduction edge over the channel's valence edge is 0.41 eV below one group's measured value. This design may miss by another amount.", "this_stack": {"electron_barrier_ev": 1.932, "hole_barrier_ev": 3.602, "r2scan_gap_at_one_k_point_ev": 2.237}, "mean_of_all_stacks": {"electron_barrier_ev": 1.952, "hole_barrier_ev": 3.581, "percent_with_a_gap": 100.0}, "partly_crystallised": false, "strongest_bragg_peak_of_the_cations": 0.18, "closest_pair_across_without_hydrogen": {"atoms": "Se–O", "angstrom": 2.98}, "hydrogens_on_no_anion": 0, "oxygens_with_two_or_more_hydrogens": 1, "silicons_with_under_four_anions": 0, "quench_ps": 14.7, "structure_from_learned_potential": {"lattice_angstrom": [[11.424, 0.0, 0.0], [-5.712, 9.894, 0.0], [0.0, 0.0, 26.496]], "sites_fractional": [["W", 0.1669, 0.6614, 0.0529], ["Se", 0.8334, 0.3286, 0.9898], ["Se", 0.8338, 0.328, 0.1158], ["W", 0.3326, 0.9945, 0.0533], ["Se", 0.0011, 0.6609, 0.9901], ["Se", 0.0007, 0.6623, 0.1156], ["W", 0.1663, 0.1611, 0.0524], ["Se", 0.8337, 0.8273, 0.9892], ["Se", 0.8347, 0.8301, 0.115], ["W", 0.3335, 0.4955, 0.0531], ["Se", 0.0012, 0.1624, 0.9889], ["Se", 0.9987, 0.1601, 0.1142], ["W", 0.5014, 0.8292, 0.0525], ["Se", 0.1671, 0.495, 0.9903], ["Se", 0.1659, 0.494, 0.1156], ["W", 0.5003, 0.3293, 0.0533], ["Se", 0.1674, 0.9943, 0.9897], ["Se", 0.1659, 0.9953, 0.1155], ["W", 0.6672, 0.6632, 0.0529], ["Se", 0.3332, 0.329, 0.9903], ["Se", 0.3325, 0.3276, 0.1154], ["W", 0.8336, 0.9947, 0.0512], ["Se", 0.4997, 0.662, 0.9899], ["Se", 0.5005, 0.6627, 0.1159], ["W", 0.6683, 0.1619, 0.0527], ["Se", 0.3339, 0.829, 0.9905], ["Se", 0.3342, 0.8284, 0.1154], ["W", 0.8344, 0.495, 0.0531], ["Se", 0.4995, 0.16, 0.9915], ["Se", 0.5008, 0.1623, 0.1155], ["W", 0.0005, 0.8282, 0.0523], ["Se", 0.6688, 0.4973, 0.991], ["Se", 0.6673, 0.4961, 0.1157], ["W", 0.9995, 0.3279, 0.0525], ["Se", 0.6663, 0.9954, 0.9889], ["Se", 0.6699, 0.9955, 0.1144], ["O", 0.9948, 0.4533, 0.3128], ["O", 0.1176, 0.2177, 0.7116], ["O", 0.3251, 0.3007, 0.8061], ["O", 0.3155, 0.1024, 0.8563], ["O", 0.1565, 0.7924, 0.8875], ["O", 0.4309, 0.3292, 0.2846], ["O", 0.0817, 0.6612, 0.4905], ["Y", 0.1445, 0.4618, 0.3631], ["Si", 0.9213, 0.5149, 0.3456], ["O", 0.8265, 0.8488, 0.333], ["Si", 0.0199, 0.1259, 0.3885], ["O", 0.7162, 0.9513, 0.6471], ["Y", 0.4824, 0.205, 0.7341], ["Y", 0.263, 0.4582, 0.5702], ["Si", 0.9015, 0.363, 0.587], ["O", 0.2542, 0.4209, 0.646], ["O", 0.2607, 0.3931, 0.3181], ["O", 0.3661, 0.1494, 0.5198], ["O", 0.228, 0.7179, 0.3614], ["O", 0.3864, 0.5525, 0.8318], ["Si", 0.2835, 0.094, 0.3863], ["O", 0.2625, 0.6442, 0.8876], ["Si", 0.965, 0.9324, 0.5598], ["O", 0.6864, 0.3831, 0.7045], ["O", 0.257, 0.0685, 0.7591], ["O", 0.1425, 0.7589, 0.5856], ["Y", 0.0916, 0.7481, 0.4176], ["O", 0.0609, 0.275, 0.4104], ["Y", 0.6871, 0.4783, 0.8356], ["O", 0.3103, 0.7857, 0.2484], ["O", 0.724, 0.9621, 0.75], ["Y", 0.8574, 0.508, 0.484], ["Si", 0.7722, 0.3081, 0.6929], ["Si", 0.2349, 0.1506, 0.5434], ["O", 0.835, 0.4201, 0.8242], ["Y", 0.0582, 0.6187, 0.8343], ["O", 0.1451, 0.2231, 0.2175], ["O", 0.8584, 0.6684, 0.6978], ["Si", 0.989, 0.7919, 0.726], ["Y", 0.7679, 0.6587, 0.3583], ["O", 0.635, 0.0505, 0.501], ["O", 0.756, 0.4504, 0.3439], ["O", 0.6447, 0.1546, 0.6806], ["O", 0.5059, 0.981, 0.6031], ["O", 0.3847, 0.6298, 0.3788], ["O", 0.4157, 0.8415, 0.4326], ["O", 0.6998, 0.5969, 0.6086], ["Y", 0.9465, 0.0932, 0.7669], ["Si", 0.2341, 0.1355, 0.8117], ["O", 0.6133, 0.1304, 0.2979], ["O", 0.8525, 0.2966, 0.7405], ["Si", 0.8083, 0.9739, 0.3173], ["O", 0.3717, 0.2948, 0.6918], ["Y", 0.3096, 0.9708, 0.5903], ["O", 0.238, 0.9645, 0.4216], ["O", 0.2784, 0.7099, 0.7948], ["O", 0.3278, 0.4703, 0.7389], ["O", 0.2494, 0.1322, 0.6029], ["O", 0.8797, 0.6968, 0.4307], ["O", 0.5586, 0.5041, 0.7776], ["O", 0.1625, 0.1274, 0.3773], ["Y", 0.4815, 0.3605, 0.4867], ["O", 0.4076, 0.4704, 0.4439], ["O", 0.9694, 0.1049, 0.3282], ["Y", 0.7927, 0.8049, 0.4723], ["O", 0.9803, 0.68, 0.334], ["Si", 0.3839, 0.7742, 0.3795], ["Y", 0.1951, 0.1705, 0.2843], ["Y", 0.9344, 0.6926, 0.6156], ["O", 0.0251, 0.3436, 0.5659], ["Y", 0.6163, 0.013, 0.819], ["O", 0.0555, 0.4298, 0.8073], ["O", 0.4729, 0.0246, 0.7709], ["Si", 0.8978, 0.3305, 0.8012], ["Si", 0.6069, 0.0389, 0.3456], ["O", 0.6107, 0.7216, 0.7], ["O", 0.0805, 0.0872, 0.8223], ["Y", 0.9937, 0.2052, 0.4937], ["Y", 0.5503, 0.2609, 0.3353], ["O", 0.9735, 0.9257, 0.7314], ["O", 0.8828, 0.3694, 0.6477], ["O", 0.6382, 0.7424, 0.5406], ["Si", 0.3661, 0.6843, 0.8383], ["O", 0.5414, 0.0922, 0.8807], ["O", 0.3828, 0.0223, 0.6735], ["O", 0.7215, 0.9424, 0.267], ["O", 0.1286, 0.9601, 0.2529], ["Si", 0.6464, 0.8749, 0.6999], ["O", 0.9721, 0.5144, 0.4042], ["Y", 0.2834, 0.8658, 0.7468], ["Si", 0.6257, 0.5965, 0.5561], ["O", 0.3137, 0.8792, 0.5184], ["Si", 0.4813, 0.1804, 0.8602], ["Si", 0.5196, 0.0093, 0.6635], ["O", 0.8751, 0.0005, 0.5389], ["Si", 0.7203, 0.2121, 0.5089], ["O", 0.5658, 0.1071, 0.3901], ["Y", 0.5036, 0.7987, 0.2509], ["O", 0.114, 0.8386, 0.6836], ["O", 0.5558, 0.2659, 0.8097], ["O", 0.1019, 0.0128, 0.525], ["O", 0.5335, 0.3279, 0.8933], ["O", 0.6394, 0.288, 0.49], ["O", 0.2675, 0.6339, 0.5443], ["Si", 0.2647, 0.3523, 0.6965], ["O", 0.8692, 0.6496, 0.8634], ["Si", 0.4192, 0.4622, 0.3001], ["O", 0.9002, 0.7789, 0.5389], ["O", 0.3152, 0.0632, 0.329], ["Y", 0.1559, 0.0591, 0.6804], ["O", 0.4849, 0.8754, 0.3346], ["O", 0.6354, 0.7016, 0.4153], ["O", 0.8983, 0.4956, 0.5653], ["Y", 0.6616, 0.9371, 0.5707], ["Si", 0.4866, 0.5794, 0.4023], ["Si", 0.3995, 0.459, 0.7898], ["O", 0.4679, 0.4751, 0.5559], ["O", 0.7357, 0.0232, 0.36], ["O", 0.4184, 0.2231, 0.4094], ["O", 0.5236, 0.5133, 0.3521], ["Si", 0.1999, 0.7235, 0.5338], ["O", 0.9897, 0.9237, 0.6184], ["O", 0.4982, 0.8788, 0.6956], ["Y", 0.4472, 0.0322, 0.4623], ["O", 0.5452, 0.0053, 0.2131], ["O", 0.76, 0.2244, 0.5694], ["O", 0.8647, 0.2952, 0.4803], ["O", 0.2139, 0.2718, 0.5218], ["O", 0.9342, 0.0248, 0.434], ["Y", 0.1971, 0.8326, 0.2925], ["O", 0.6834, 0.5517, 0.5055], ["O", 0.8417, 0.1758, 0.8211], ["O", 0.4715, 0.5953, 0.2667], ["Y", 0.6328, 0.5538, 0.6925], ["O", 0.0519, 0.7502, 0.7729], ["O", 0.5116, 0.8133, 0.8464], ["H", 0.5838, 0.067, 0.2433], ["H", 0.0765, 0.9409, 0.2224], ["H", 0.1255, 0.2914, 0.2065], ["H", 0.453, 0.9861, 0.2099], ["H", 0.2486, 0.7227, 0.8957], ["H", 0.2062, 0.888, 0.8807], ["H", 0.9217, 0.7421, 0.8741], ["H", 0.5112, 0.3275, 0.9284]]}, "structure_after_r2scan": {"lattice_angstrom": [[11.424, 0.0, 0.0], [-5.712, 9.894, 0.0], [0.0, 0.0, 26.496]], "sites_fractional": [["W", 0.1945, 0.6737, 0.0549], ["Se", 0.8607, 0.3414, 0.9918], ["Se", 0.8612, 0.3401, 0.1181], ["W", 0.3607, 0.0073, 0.0553], ["Se", 0.0281, 0.6732, 0.9917], ["Se", 0.0288, 0.675, 0.1183], ["W", 0.1937, 0.1737, 0.0546], ["Se", 0.8607, 0.8389, 0.9913], ["Se", 0.8625, 0.843, 0.1176], ["W", 0.3606, 0.508, 0.0557], ["Se", 0.0284, 0.1748, 0.9907], ["Se", 0.0253, 0.1717, 0.1166], ["W", 0.5284, 0.8421, 0.0545], ["Se", 0.1943, 0.5068, 0.9922], ["Se", 0.1929, 0.5063, 0.1184], ["W", 0.5276, 0.3417, 0.0558], ["Se", 0.1949, 0.0071, 0.9915], ["Se", 0.1938, 0.0079, 0.1178], ["W", 0.6948, 0.6753, 0.0556], ["Se", 0.3609, 0.3421, 0.9926], ["Se", 0.3594, 0.3399, 0.1185], ["W", 0.861, 0.007, 0.0533], ["Se", 0.5275, 0.6739, 0.9922], ["Se", 0.5278, 0.6764, 0.1186], ["W", 0.6948, 0.174, 0.0549], ["Se", 0.3611, 0.8416, 0.9917], ["Se", 0.3611, 0.8402, 0.1176], ["W", 0.8619, 0.5079, 0.0556], ["Se", 0.5272, 0.1743, 0.9933], ["Se", 0.5283, 0.1748, 0.1182], ["W", 0.028, 0.8404, 0.0546], ["Se", 0.6958, 0.5093, 0.9932], ["Se", 0.695, 0.5084, 0.1187], ["W", 0.0272, 0.3401, 0.0547], ["Se", 0.6937, 0.0081, 0.9907], ["Se", 0.6972, 0.0077, 0.117], ["O", 0.9687, 0.4352, 0.3114], ["O", 0.1207, 0.2247, 0.7126], ["O", 0.3314, 0.3101, 0.8045], ["O", 0.3252, 0.122, 0.8588], ["O", 0.1872, 0.8205, 0.8682], ["O", 0.4159, 0.3198, 0.2853], ["O", 0.0655, 0.6499, 0.4892], ["Y", 0.1228, 0.4476, 0.3601], ["Si", 0.9016, 0.5028, 0.3445], ["O", 0.8202, 0.8474, 0.3362], ["Si", 0.0057, 0.1195, 0.3881], ["O", 0.7121, 0.951, 0.6473], ["Y", 0.486, 0.2138, 0.7367], ["Y", 0.2524, 0.4504, 0.5687], ["Si", 0.8869, 0.3522, 0.5829], ["O", 0.2515, 0.4243, 0.6456], ["O", 0.2471, 0.3866, 0.318], ["O", 0.3551, 0.1472, 0.5124], ["O", 0.2032, 0.6977, 0.3532], ["O", 0.3988, 0.5609, 0.8318], ["Si", 0.2646, 0.0847, 0.3853], ["O", 0.2682, 0.6513, 0.8855], ["Si", 0.9563, 0.9234, 0.56], ["O", 0.6865, 0.3856, 0.7028], ["O", 0.2623, 0.0769, 0.7613], ["O", 0.1163, 0.7129, 0.5877], ["Y", 0.0859, 0.7402, 0.4164], ["O", 0.0498, 0.2683, 0.4111], ["Y", 0.6999, 0.4904, 0.8362], ["O", 0.3, 0.7824, 0.2479], ["O", 0.7308, 0.9657, 0.7508], ["Y", 0.8409, 0.4944, 0.4782], ["Si", 0.7725, 0.3108, 0.6909], ["Si", 0.2275, 0.1342, 0.5431], ["O", 0.8424, 0.4278, 0.821], ["Y", 0.0676, 0.6245, 0.8315], ["O", 0.139, 0.2393, 0.2207], ["O", 0.8652, 0.6729, 0.6915], ["Si", 0.9974, 0.794, 0.7203], ["Y", 0.7535, 0.6516, 0.3573], ["O", 0.6109, 0.0347, 0.5002], ["O", 0.7359, 0.4384, 0.3465], ["O", 0.6493, 0.156, 0.6793], ["O", 0.4886, 0.9643, 0.6071], ["O", 0.3656, 0.6217, 0.3811], ["O", 0.3441, 0.815, 0.431], ["O", 0.6827, 0.5869, 0.6069], ["Y", 0.9511, 0.0948, 0.7675], ["Si", 0.2405, 0.1465, 0.8132], ["O", 0.5997, 0.119, 0.3018], ["O", 0.8596, 0.3061, 0.7373], ["Si", 0.792, 0.9662, 0.3202], ["O", 0.3697, 0.2972, 0.6907], ["Y", 0.2724, 0.9233, 0.6062], ["O", 0.2117, 0.9601, 0.4233], ["O", 0.2901, 0.7104, 0.7913], ["O", 0.3375, 0.4804, 0.7378], ["O", 0.251, 0.1102, 0.6015], ["O", 0.8679, 0.6876, 0.4289], ["O", 0.5667, 0.509, 0.7764], ["O", 0.1461, 0.1206, 0.3733], ["Y", 0.4701, 0.3538, 0.4841], ["O", 0.3912, 0.4604, 0.4431], ["O", 0.9497, 0.1027, 0.3287], ["Y", 0.7833, 0.7972, 0.4709], ["O", 0.959, 0.6662, 0.3311], ["Si", 0.3534, 0.7587, 0.3777], ["Y", 0.1805, 0.1639, 0.2828], ["Y", 0.9105, 0.6679, 0.6088], ["O", 0.0149, 0.3392, 0.5633], ["Y", 0.6239, 0.0244, 0.8219], ["O", 0.0634, 0.4362, 0.8042], ["O", 0.4822, 0.0379, 0.7741], ["Si", 0.9056, 0.3386, 0.7979], ["Si", 0.5877, 0.0254, 0.3495], ["O", 0.6143, 0.7253, 0.7015], ["O", 0.0861, 0.0959, 0.8235], ["Y", 0.9848, 0.1949, 0.4944], ["Y", 0.5321, 0.2477, 0.3359], ["O", 0.9829, 0.9279, 0.7291], ["O", 0.8758, 0.3701, 0.6434], ["O", 0.6277, 0.7378, 0.54], ["Si", 0.3752, 0.6912, 0.8371], ["O", 0.5501, 0.1059, 0.8822], ["O", 0.3876, 0.0279, 0.6795], ["O", 0.7024, 0.9294, 0.2706], ["O", 0.1119, 0.956, 0.2497], ["Si", 0.6485, 0.8784, 0.7015], ["O", 0.9586, 0.5057, 0.4024], ["Y", 0.2892, 0.8766, 0.7538], ["Si", 0.6118, 0.5896, 0.5537], ["O", 0.2874, 0.8699, 0.5262], ["Si", 0.4906, 0.1955, 0.8626], ["Si", 0.5198, 0.0108, 0.6659], ["O", 0.8666, 0.9935, 0.5404], ["Si", 0.7042, 0.1972, 0.5056], ["O", 0.5397, 0.0872, 0.3939], ["Y", 0.4886, 0.7893, 0.2493], ["O", 0.1323, 0.8511, 0.6814], ["O", 0.5657, 0.278, 0.8115], ["O", 0.0907, 0.001, 0.5241], ["O", 0.5444, 0.3436, 0.8952], ["O", 0.6289, 0.2799, 0.4881], ["O", 0.2605, 0.6239, 0.5369], ["Si", 0.2668, 0.3598, 0.6964], ["O", 0.8879, 0.6566, 0.8639], ["Si", 0.4048, 0.4539, 0.2998], ["O", 0.8868, 0.7698, 0.5382], ["O", 0.2952, 0.0464, 0.3289], ["Y", 0.1643, 0.0701, 0.6814], ["O", 0.4671, 0.863, 0.3376], ["O", 0.6197, 0.6933, 0.4157], ["O", 0.8722, 0.4762, 0.5593], ["Y", 0.6516, 0.9335, 0.5714], ["Si", 0.4702, 0.5722, 0.4023], ["Si", 0.4088, 0.4683, 0.7887], ["O", 0.455, 0.4681, 0.5532], ["O", 0.7164, 0.0093, 0.364], ["O", 0.4008, 0.2165, 0.4061], ["O", 0.5084, 0.5098, 0.3515], ["Si", 0.1827, 0.7064, 0.5328], ["O", 0.989, 0.913, 0.6176], ["O", 0.502, 0.8841, 0.7002], ["Y", 0.4172, 0.0153, 0.4664], ["O", 0.5446, 0.0032, 0.2144], ["O", 0.7489, 0.2078, 0.5664], ["O", 0.8487, 0.2754, 0.4771], ["O", 0.199, 0.2563, 0.5269], ["O", 0.9233, 0.017, 0.4338], ["Y", 0.1756, 0.8224, 0.288], ["O", 0.672, 0.5466, 0.5035], ["O", 0.8491, 0.1843, 0.8181], ["O", 0.4567, 0.586, 0.2657], ["Y", 0.6357, 0.5579, 0.692], ["O", 0.0519, 0.7439, 0.7672], ["O", 0.5192, 0.8221, 0.8462], ["H", 0.5824, 0.0628, 0.2449], ["H", 0.0673, 0.9411, 0.2175], ["H", 0.1155, 0.3052, 0.2102], ["H", 0.4603, 0.9996, 0.2068], ["H", 0.2663, 0.7353, 0.8936], ["H", 0.2155, 0.9121, 0.8771], ["H", 0.9374, 0.7493, 0.8747], ["H", 0.496, 0.3477, 0.9245]]}, "definitions": "The barrier for holes is the channel's valence edge less the insulator's, and that for electrons is the insulator's conduction edge less the channel's. By our own rule, the glass's valence edge passes over one filled level for every 20 anions, which in oxides usually puts it 0.2 to 0.7 eV under the highest, and with nitrogen can put it further. Its conduction edge passes over up to as many empty levels that are spread over fewer than ten atoms.", "run_times": ["r²SCAN and HSE06 on the channel in our DFT code, 2 runs (3 to 12 atoms): 24 to 45 s each on 16 vCPUs (AMD EPYC, Intel Xeon).", "melt, quench and vibrations of the glass with PET-MAD, 6 runs (110 atoms): 1,613 to 2,934 s each on 4 vCPUs (AMD EPYC).", "r²SCAN relaxation of the glass in our DFT code, 6 runs (110 atoms): 93 to 789 s each on 16 vCPUs (AMD EPYC, Intel Xeon).", "levels of the glass in our DFT code, once with HSE06 and twice with dielectric-dependent PBE0, 6 runs (110 atoms): 239 to 396 s each on 16 vCPUs (AMD EPYC, Intel Xeon).", "melt and quench of the film with PET-MAD, 16 runs (144 atoms): 1,553 to 2,821 s each on 4 vCPUs (AMD EPYC).", "relaxation of the sheet on the film with PET-MAD and D3, 16 runs (180 atoms): 412 to 850 s each on 4 vCPUs (AMD EPYC).", "r²SCAN+rVV10 relaxation of the stack in our DFT code, 16 runs (180 atoms): 55 to 160 s each on 16 vCPUs (AMD EPYC, Intel Xeon)."]}